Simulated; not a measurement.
{"series": "CH3CH* → CH2CH* + H*, on the clean faces of conductors", "what_changes": "the face", "about": "These values are gathered from the members' own records, and the series may have further members that aren't given here. A pair of members is compared in the methods that have both. The methods disagree on it if two put it in opposite orders, each by more than any stated margin, and it's otherwise too close to tell if one is within that margin. Signs are counted likewise. A percentage is null where the mean size is within the margin. Agreement between methods doesn't show that they're right.", "quantities": [{"quantity": "the reaction's energy, in eV", "methods_and_checks": ["Plane-wave PAW DFT. rev-vdW-DF2 made the structures and vibrations, from starts that learned potentials proposed, and r²SCAN+rVV10, optB88-vdW and RPBE are single points on those structures. optB88-vdW is close kin to rev-vdW-DF2, so their agreement shows little, and RPBE has no dispersion, so it binds large fragments too weakly. A star marks what is adsorbed. Each fragment is alone in its cell on a clean face, where a film that grows is crowded and rough. Energies are electronic, with no zero-point energy unless they say so. Against 9 binding energies of H, O and small molecules on Ru, Rh and Ir, derived from measurements, the mean absolute error was 0.33 eV (29% of the mean size) in rev-vdW-DF2, 0.49 (43%) in r²SCAN+rVV10, 0.33 (29%) in optB88-vdW and 0.29 (25%) in RPBE. In rev-vdW-DF2, all of them were too strong. RPBE's error is mostly that of NH₃ and two alkanes, which it binds too weakly or not at all. In rev-vdW-DF2, 7 differences between them of over 0.2 eV (0.61 on average) were 25% off, and 100% had the right sign. So rev-vdW-DF2 missed our pass mark (0.2 eV and 25%, with differences under 50% off and 85% right in sign). Trends between faces are barely tested. No measured case had a halogen, a precursor or a large ligand, or was on Mo or a compound."], "members": [{"member": "Al₃Sc(111)", "rev-vdW-DF2": 0.54, "r²SCAN+rVV10": 0.58, "optB88-vdW": 0.53, "RPBE": 0.71}, {"member": "Al₃Ta(110)", "rev-vdW-DF2": 0.74, "r²SCAN+rVV10": 0.72, "optB88-vdW": 0.74, "RPBE": 0.76}, {"member": "Al₃Ti(110)", "rev-vdW-DF2": 0.41, "r²SCAN+rVV10": 0.4, "optB88-vdW": 0.47, "RPBE": 0.69}, {"member": "C49-TiSi₂(021)", "rev-vdW-DF2": -0.17, "r²SCAN+rVV10": -0.23, "optB88-vdW": -0.13, "RPBE": 0.0}, {"member": "C54-TiSi₂(111)", "rev-vdW-DF2": 0.01, "r²SCAN+rVV10": -0.04, "optB88-vdW": 0.03, "RPBE": 0.16}, {"member": "C54-TiSi₂(131)", "rev-vdW-DF2": 0.23, "r²SCAN+rVV10": 0.27, "optB88-vdW": 0.23, "RPBE": 0.31}, {"member": "Co(0001)", "rev-vdW-DF2": -0.13, "r²SCAN+rVV10": -0.24, "optB88-vdW": -0.08, "RPBE": 0.07}, {"member": "CoAl(110)", "rev-vdW-DF2": -0.47, "r²SCAN+rVV10": -0.5, "optB88-vdW": -0.45, "RPBE": -0.33}, {"member": "CoSi(100)", "rev-vdW-DF2": -0.1, "r²SCAN+rVV10": -0.05, "optB88-vdW": -0.12, "RPBE": -0.06}, {"member": "CoSi₂(110)", "rev-vdW-DF2": 0.25, "r²SCAN+rVV10": 0.15, "optB88-vdW": 0.31, "RPBE": 0.36}, {"member": "CoSi₂(111)", "rev-vdW-DF2": 0.0, "r²SCAN+rVV10": -0.18, "optB88-vdW": 0.1, "RPBE": 0.13}, {"member": "CsCl-type RuSi(110)", "rev-vdW-DF2": -0.16, "r²SCAN+rVV10": -0.2, "optB88-vdW": -0.1, "RPBE": 0.02}, {"member": "Cu(111)", "rev-vdW-DF2": 0.13, "r²SCAN+rVV10": -0.01, "optB88-vdW": 0.16, "RPBE": 0.28}, {"member": "D0₂₃-ZrAl₃(110)", "rev-vdW-DF2": 0.49, "r²SCAN+rVV10": 0.46, "optB88-vdW": 0.51, "RPBE": 0.55}, {"member": "HfN(100)", "rev-vdW-DF2": -0.22, "r²SCAN+rVV10": -0.28, "optB88-vdW": -0.29, "RPBE": -0.17}, {"member": "HfSi(210)", "rev-vdW-DF2": 0.39, "r²SCAN+rVV10": 0.44, "optB88-vdW": 0.4, "RPBE": 0.48}, {"member": "Ir(100)", "rev-vdW-DF2": -0.51, "r²SCAN+rVV10": -0.66, "optB88-vdW": -0.34, "RPBE": -0.25}, {"member": "Ir(111)", "rev-vdW-DF2": -0.32, "r²SCAN+rVV10": -0.38, "optB88-vdW": -0.26, "RPBE": -0.17}, {"member": "Ir(211)", "rev-vdW-DF2": -0.56, "r²SCAN+rVV10": -0.71, "optB88-vdW": -0.49, "RPBE": -0.41}, {"member": "IrAl(110)", "rev-vdW-DF2": -0.47, "r²SCAN+rVV10": -0.59, "optB88-vdW": -0.38, "RPBE": -0.34}, {"member": "IrSi(011)", "rev-vdW-DF2": 0.11, "r²SCAN+rVV10": -0.04, "optB88-vdW": 0.2, "RPBE": 0.2}, {"member": "MnP-type RhSi(011)", "rev-vdW-DF2": 0.25, "r²SCAN+rVV10": 0.22, "optB88-vdW": 0.14, "RPBE": 0.1}, {"member": "Mo(110)", "rev-vdW-DF2": -0.67, "r²SCAN+rVV10": -0.75, "optB88-vdW": -0.63, "RPBE": -0.55}, {"member": "Mo(111)", "rev-vdW-DF2": -0.43, "r²SCAN+rVV10": -0.55, "optB88-vdW": -0.39, "RPBE": -0.29}, {"member": "Mo(321)", "rev-vdW-DF2": -0.84, "r²SCAN+rVV10": -0.93, "optB88-vdW": -0.76, "RPBE": -0.59}, {"member": "Mo₃Si(110)", "rev-vdW-DF2": 0.22, "r²SCAN+rVV10": 0.22, "optB88-vdW": 0.3, "RPBE": 0.42}, {"member": "Mo₅Si₃(110)", "rev-vdW-DF2": -0.09, "r²SCAN+rVV10": -0.03, "optB88-vdW": -0.07, "RPBE": 0.19}, {"member": "NbSi₂(10-12)", "rev-vdW-DF2": -0.06, "r²SCAN+rVV10": -0.18, "optB88-vdW": 0.01, "RPBE": 0.01}, {"member": "Ni(111)", "rev-vdW-DF2": -0.06, "r²SCAN+rVV10": -0.13, "optB88-vdW": -0.01, "RPBE": 0.15}, {"member": "NiAl(100)", "rev-vdW-DF2": -0.12, "r²SCAN+rVV10": -0.21, "optB88-vdW": -0.14, "RPBE": 0.06}, {"member": "NiAl(110)", "rev-vdW-DF2": -0.08, "r²SCAN+rVV10": -0.21, "optB88-vdW": -0.02, "RPBE": 0.11}, {"member": "NiSi(010)", "rev-vdW-DF2": 0.13, "r²SCAN+rVV10": -0.05, "optB88-vdW": 0.18, "RPBE": 0.33}, {"member": "NiSi(111)", "rev-vdW-DF2": -0.65, "r²SCAN+rVV10": -0.82, "optB88-vdW": -0.64, "RPBE": -0.59}, {"member": "NiSi₂(111)", "rev-vdW-DF2": -0.03, "r²SCAN+rVV10": -0.16, "optB88-vdW": -0.1, "RPBE": -0.16}, {"member": "Ni₂Al₃(10-11)", "rev-vdW-DF2": 0.18, "r²SCAN+rVV10": 0.04, "optB88-vdW": 0.15, "RPBE": 0.44}, {"member": "Pt(111)", "rev-vdW-DF2": -0.23, "r²SCAN+rVV10": -0.36, "optB88-vdW": -0.12, "RPBE": -0.04}, {"member": "PtSi(011)", "rev-vdW-DF2": -0.51, "r²SCAN+rVV10": -0.64, "optB88-vdW": -0.57, "RPBE": -0.67}, {"member": "Rh(100)", "rev-vdW-DF2": -0.31, "r²SCAN+rVV10": -0.37, "optB88-vdW": -0.27, "RPBE": -0.08}, {"member": "Rh(111)", "rev-vdW-DF2": -0.08, "r²SCAN+rVV10": -0.17, "optB88-vdW": -0.02, "RPBE": 0.12}, {"member": "Rh(211)", "rev-vdW-DF2": -0.23, "r²SCAN+rVV10": -0.31, "optB88-vdW": -0.17, "RPBE": -0.09}, {"member": "RhAl(110)", "rev-vdW-DF2": -0.34, "r²SCAN+rVV10": -0.44, "optB88-vdW": -0.25, "RPBE": -0.18}, {"member": "Ru(0001)", "rev-vdW-DF2": -0.31, "r²SCAN+rVV10": -0.4, "optB88-vdW": -0.23, "RPBE": -0.11}, {"member": "Ru(10-11)", "rev-vdW-DF2": -0.26, "r²SCAN+rVV10": -0.35, "optB88-vdW": -0.19, "RPBE": -0.05}, {"member": "Ru(10-15)", "rev-vdW-DF2": -0.38, "r²SCAN+rVV10": -0.5, "optB88-vdW": -0.16, "RPBE": 0.06}, {"member": "RuAl(100)", "rev-vdW-DF2": 0.21, "r²SCAN+rVV10": 0.28, "optB88-vdW": 0.13, "RPBE": 0.13}, {"member": "RuAl(110)", "rev-vdW-DF2": -0.35, "r²SCAN+rVV10": -0.37, "optB88-vdW": -0.32, "RPBE": -0.31}, {"member": "ScSi(010)", "rev-vdW-DF2": -0.37, "r²SCAN+rVV10": -0.4, "optB88-vdW": -0.47, "RPBE": -0.41}, {"member": "TaSi₂(10-12)", "rev-vdW-DF2": 0.01, "r²SCAN+rVV10": -0.18, "optB88-vdW": 0.12, "RPBE": 0.17}, {"member": "TiN(100)", "rev-vdW-DF2": 0.55, "r²SCAN+rVV10": 0.35, "optB88-vdW": 0.34, "RPBE": 0.2}, {"member": "TiSi(210)", "rev-vdW-DF2": 0.4, "r²SCAN+rVV10": 0.44, "optB88-vdW": 0.4, "RPBE": 0.5}, {"member": "Ti₅Si₃(0001)", "note": "CH3CH* has no spin in r²SCAN+rVV10, which would make the slab a stronger magnet. Its energy includes rev-vdW-DF2's change with spin less the clean slab's, of -0.02 eV. CH3CH* had the program's warning on its electronic state: unconfirmed state. CH2CH* has no spin in r²SCAN+rVV10, which would make the slab a stronger magnet. Its energy includes rev-vdW-DF2's change with spin less the clean slab's, of 0.00 eV. CH2CH* had the program's warning on its electronic state: unconfirmed state. H* has no spin in r²SCAN+rVV10, which would make the slab a stronger magnet. Its energy includes rev-vdW-DF2's change with spin less the clean slab's, of -0.03 eV. H* had the program's warning on its electronic state: changed order, unconfirmed state.", "rev-vdW-DF2": -1.06, "r²SCAN+rVV10": -1.13, "optB88-vdW": -0.98, "RPBE": -0.81}, {"member": "W(110)", "rev-vdW-DF2": -0.81, "r²SCAN+rVV10": -0.95, "optB88-vdW": -0.75, "RPBE": -0.73}, {"member": "ZrSi₂(021)", "rev-vdW-DF2": -0.39, "r²SCAN+rVV10": -0.44, "optB88-vdW": -0.36, "RPBE": -0.23}, {"member": "hexagonal MoSi₂(10-11)", "rev-vdW-DF2": 0.07, "r²SCAN+rVV10": 0.03, "optB88-vdW": 0.09, "RPBE": 0.41}, {"member": "tetragonal MoSi₂(110)", "rev-vdW-DF2": 0.16, "r²SCAN+rVV10": 0.26, "optB88-vdW": 0.14, "RPBE": 0.28}, {"member": "tetragonal MoSi₂(112)", "rev-vdW-DF2": 0.07, "r²SCAN+rVV10": 0.05, "optB88-vdW": -0.01, "RPBE": -0.13}, {"member": "tetragonal WSi₂(112)", "note": "CH3CH* moves distant atoms of the slab by up to 0.41 Å, so its energy may include a change of the face itself.", "rev-vdW-DF2": -0.04, "r²SCAN+rVV10": -0.08, "optB88-vdW": -0.05, "RPBE": 0.01}, {"member": "β-Mo₂N(001)", "rev-vdW-DF2": -0.25, "r²SCAN+rVV10": -0.23, "optB88-vdW": -0.2, "RPBE": -0.03}, {"member": "γ-TiAl(110)", "rev-vdW-DF2": 0.05, "r²SCAN+rVV10": 0.07, "optB88-vdW": 0.05, "RPBE": 0.16}, {"member": "δ-Ni₂Si(100)", "rev-vdW-DF2": -0.03, "r²SCAN+rVV10": -0.12, "optB88-vdW": 0.06, "RPBE": 0.05}, {"member": "ε-TaN(10-11)", "rev-vdW-DF2": -0.71, "r²SCAN+rVV10": -0.83, "optB88-vdW": -0.66, "RPBE": -0.38}, {"member": "η₂-CuAl(001)", "rev-vdW-DF2": 0.43, "r²SCAN+rVV10": 0.55, "optB88-vdW": 0.33, "RPBE": 0.56}, {"member": "θ-CuAl₂(001)", "rev-vdW-DF2": 0.22, "r²SCAN+rVV10": 0.34, "optB88-vdW": 0.13, "RPBE": 0.29}, {"member": "θ-CuAl₂(101)", "rev-vdW-DF2": 0.05, "r²SCAN+rVV10": -0.13, "optB88-vdW": 0.05, "RPBE": 0.11}], "agreement": {"margin": 0.05, "all methods but RPBE": {"on_each_member's_sign": {"agree": 44, "disagree": 3, "too_close_to_tell": 17}, "on_each_pair's_order": {"agree": 1662, "disagree": 75, "too_close_to_tell": 279}}, "all methods": {"on_each_member's_sign": {"agree": 36, "disagree": 12, "too_close_to_tell": 16}, "on_each_pair's_order": {"agree": 1550, "disagree": 162, "too_close_to_tell": 304}}, "r²SCAN+rVV10 against rev-vdW-DF2": {"on_each_member's_sign": {"agree": 48, "disagree": 0, "too_close_to_tell": 16}, "on_each_pair's_order": {"agree": 1761, "disagree": 22, "too_close_to_tell": 233}, "mean_difference": -0.065, "mean_absolute_difference_as_percent_of_the_mean_size": 29.4, "mean_absolute_difference_in_changes_between_members_as_percent_of_their_mean_size": 21.3}, "optB88-vdW against rev-vdW-DF2": {"on_each_member's_sign": {"agree": 51, "disagree": 0, "too_close_to_tell": 13}, "on_each_pair's_order": {"agree": 1748, "disagree": 18, "too_close_to_tell": 250}, "mean_difference": 0.0253, "mean_absolute_difference_as_percent_of_the_mean_size": 19.8, "mean_absolute_difference_in_changes_between_members_as_percent_of_their_mean_size": 18.1}, "RPBE against rev-vdW-DF2": {"on_each_member's_sign": {"agree": 42, "disagree": 8, "too_close_to_tell": 14}, "on_each_pair's_order": {"agree": 1641, "disagree": 96, "too_close_to_tell": 279}, "mean_difference": 0.124, "mean_absolute_difference_as_percent_of_the_mean_size": 53.1, "mean_absolute_difference_in_changes_between_members_as_percent_of_their_mean_size": 32.9}}}, {"quantity": "the barrier, as the rise from the reactants to the highest of them, the top and the products, in eV", "methods_and_checks": ["Plane-wave PAW DFT. rev-vdW-DF2 made the structures and vibrations, from starts that learned potentials proposed, and r²SCAN+rVV10, optB88-vdW and RPBE are single points on those structures. optB88-vdW is close kin to rev-vdW-DF2, so their agreement shows little, and RPBE has no dispersion, so it binds large fragments too weakly. A star marks what is adsorbed. Each fragment is alone in its cell on a clean face, where a film that grows is crowded and rough. Energies are electronic, with no zero-point energy unless they say so. Against 15 barriers of small molecules on Ru, Rh, Ir and NiAl, derived from measurements (three are those of functionals that match molecular beams, one of them RPBE), the mean absolute error was 0.41 eV (46% of the mean size) in rev-vdW-DF2, 0.50 (55%) in r²SCAN+rVV10, 0.35 (39%) in optB88-vdW and 0.16 (18%) in RPBE. On average rev-vdW-DF2 put the 7 from the gas 0.56 eV (77%) too low, the 5 splittings on the surface 0.29 eV (31%) too low and the 3 recombinations 0.28 eV (22%) too high. In rev-vdW-DF2, 29 differences between them of over 0.2 eV (0.87 on average) were 58% off, and 86% had the right sign. So rev-vdW-DF2 missed our pass mark (0.2 eV and 25%, with differences under 50% off and 85% right in sign). RPBE met it. Trends between faces are barely tested. No measured case had a halogen, a precursor or a large ligand, or was on Mo or a silicide."], "members": [{"member": "Al₃Sc(111)", "rev-vdW-DF2": 1.08, "r²SCAN+rVV10": 1.16, "optB88-vdW": 1.11, "RPBE": 1.17}, {"member": "Al₃Ta(110)", "rev-vdW-DF2": 1.24, "r²SCAN+rVV10": 1.23, "optB88-vdW": 1.28, "RPBE": 1.29}, {"member": "Al₃Ti(110)", "rev-vdW-DF2": 1.09, "r²SCAN+rVV10": 1.11, "optB88-vdW": 1.13, "RPBE": 1.31}, {"member": "C49-TiSi₂(021)", "rev-vdW-DF2": 0.58, "r²SCAN+rVV10": 0.6, "optB88-vdW": 0.64, "RPBE": 0.77}, {"member": "C54-TiSi₂(111)", "rev-vdW-DF2": 0.63, "r²SCAN+rVV10": 0.61, "optB88-vdW": 0.67, "RPBE": 0.73}, {"member": "C54-TiSi₂(131)", "rev-vdW-DF2": 0.66, "r²SCAN+rVV10": 0.73, "optB88-vdW": 0.69, "RPBE": 0.73}, {"member": "Co(0001)", "rev-vdW-DF2": 0.39, "r²SCAN+rVV10": 0.37, "optB88-vdW": 0.47, "RPBE": 0.6}, {"member": "CoAl(110)", "rev-vdW-DF2": 0.34, "r²SCAN+rVV10": 0.36, "optB88-vdW": 0.36, "RPBE": 0.46}, {"member": "CoSi(100)", "rev-vdW-DF2": 0.26, "r²SCAN+rVV10": 0.28, "optB88-vdW": 0.28, "RPBE": 0.3}, {"member": "CoSi₂(110)", "rev-vdW-DF2": 0.51, "r²SCAN+rVV10": 0.44, "optB88-vdW": 0.6, "RPBE": 0.63}, {"member": "CoSi₂(111)", "rev-vdW-DF2": 1.08, "r²SCAN+rVV10": 1.01, "optB88-vdW": 1.16, "RPBE": 1.18}, {"member": "CsCl-type RuSi(110)", "rev-vdW-DF2": 0.37, "r²SCAN+rVV10": 0.33, "optB88-vdW": 0.47, "RPBE": 0.54}, {"member": "Cu(111)", "rev-vdW-DF2": 0.82, "r²SCAN+rVV10": 0.74, "optB88-vdW": 0.89, "RPBE": 1.0}, {"member": "D0₂₃-ZrAl₃(110)", "rev-vdW-DF2": 1.23, "r²SCAN+rVV10": 1.24, "optB88-vdW": 1.3, "RPBE": 1.35}, {"member": "HfN(100)", "rev-vdW-DF2": 0.56, "r²SCAN+rVV10": 0.58, "optB88-vdW": 0.56, "RPBE": 0.71}, {"member": "HfSi(210)", "rev-vdW-DF2": 0.79, "r²SCAN+rVV10": 0.86, "optB88-vdW": 0.82, "RPBE": 0.84}, {"member": "Ir(100)", "rev-vdW-DF2": 0.57, "r²SCAN+rVV10": 0.5, "optB88-vdW": 0.65, "RPBE": 0.69}, {"member": "Ir(111)", "rev-vdW-DF2": 0.33, "r²SCAN+rVV10": 0.29, "optB88-vdW": 0.43, "RPBE": 0.46}, {"member": "Ir(211)", "rev-vdW-DF2": 0.25, "r²SCAN+rVV10": 0.14, "optB88-vdW": 0.34, "RPBE": 0.4}, {"member": "IrAl(110)", "rev-vdW-DF2": 0.55, "r²SCAN+rVV10": 0.44, "optB88-vdW": 0.65, "RPBE": 0.67}, {"member": "IrSi(011)", "rev-vdW-DF2": 1.07, "r²SCAN+rVV10": 1.19, "optB88-vdW": 1.02, "RPBE": 1.14}, {"member": "MnP-type RhSi(011)", "rev-vdW-DF2": 0.9, "r²SCAN+rVV10": 0.95, "optB88-vdW": 0.94, "RPBE": 1.02}, {"member": "Mo(110)", "rev-vdW-DF2": 0.21, "r²SCAN+rVV10": 0.21, "optB88-vdW": 0.24, "RPBE": 0.24}, {"member": "Mo(111)", "rev-vdW-DF2": 0.22, "r²SCAN+rVV10": 0.18, "optB88-vdW": 0.29, "RPBE": 0.36}, {"member": "Mo(321)", "rev-vdW-DF2": 0.19, "r²SCAN+rVV10": 0.2, "optB88-vdW": 0.15, "RPBE": 0.04}, {"member": "Mo₃Si(110)", "rev-vdW-DF2": 0.53, "r²SCAN+rVV10": 0.56, "optB88-vdW": 0.6, "RPBE": 0.68}, {"member": "Mo₅Si₃(110)", "rev-vdW-DF2": 0.89, "r²SCAN+rVV10": 0.93, "optB88-vdW": 0.97, "RPBE": 1.11}, {"member": "NbSi₂(10-12)", "rev-vdW-DF2": 0.59, "r²SCAN+rVV10": 0.52, "optB88-vdW": 0.66, "RPBE": 0.63}, {"member": "Ni(111)", "rev-vdW-DF2": 0.54, "r²SCAN+rVV10": 0.52, "optB88-vdW": 0.62, "RPBE": 0.74}, {"member": "NiAl(100)", "rev-vdW-DF2": 0.98, "r²SCAN+rVV10": 0.98, "optB88-vdW": 0.98, "RPBE": 1.13}, {"member": "NiAl(110)", "rev-vdW-DF2": 0.6, "r²SCAN+rVV10": 0.52, "optB88-vdW": 0.66, "RPBE": 0.76}, {"member": "NiSi(010)", "rev-vdW-DF2": 1.09, "r²SCAN+rVV10": 1.1, "optB88-vdW": 1.2, "RPBE": 1.27}, {"member": "NiSi(111)", "rev-vdW-DF2": 1.31, "r²SCAN+rVV10": 1.27, "optB88-vdW": 1.43, "RPBE": 1.42}, {"member": "NiSi₂(111)", "rev-vdW-DF2": 0.62, "r²SCAN+rVV10": 0.59, "optB88-vdW": 0.6, "RPBE": 0.59}, {"member": "Ni₂Al₃(10-11)", "rev-vdW-DF2": 1.06, "r²SCAN+rVV10": 1.09, "optB88-vdW": 1.05, "RPBE": 1.19}, {"member": "Pt(111)", "rev-vdW-DF2": 0.56, "r²SCAN+rVV10": 0.5, "optB88-vdW": 0.68, "RPBE": 0.74}, {"member": "PtSi(011)", "rev-vdW-DF2": 0.41, "r²SCAN+rVV10": 0.37, "optB88-vdW": 0.41, "RPBE": 0.31}, {"member": "Rh(100)", "rev-vdW-DF2": 0.49, "r²SCAN+rVV10": 0.49, "optB88-vdW": 0.5, "RPBE": 0.6}, {"member": "Rh(111)", "rev-vdW-DF2": 0.53, "r²SCAN+rVV10": 0.55, "optB88-vdW": 0.56, "RPBE": 0.67}, {"member": "Rh(211)", "rev-vdW-DF2": 0.34, "r²SCAN+rVV10": 0.29, "optB88-vdW": 0.43, "RPBE": 0.46}, {"member": "RhAl(110)", "rev-vdW-DF2": 0.48, "r²SCAN+rVV10": 0.41, "optB88-vdW": 0.57, "RPBE": 0.61}, {"member": "Ru(0001)", "rev-vdW-DF2": 0.31, "r²SCAN+rVV10": 0.26, "optB88-vdW": 0.4, "RPBE": 0.48}, {"member": "Ru(10-11)", "rev-vdW-DF2": 0.36, "r²SCAN+rVV10": 0.32, "optB88-vdW": 0.43, "RPBE": 0.53}, {"member": "Ru(10-15)", "rev-vdW-DF2": 0.25, "r²SCAN+rVV10": 0.22, "optB88-vdW": 0.34, "RPBE": 0.35}, {"member": "RuAl(100)", "rev-vdW-DF2": 0.88, "r²SCAN+rVV10": 0.93, "optB88-vdW": 0.87, "RPBE": 0.96}, {"member": "RuAl(110)", "rev-vdW-DF2": 0.13, "r²SCAN+rVV10": 0.14, "optB88-vdW": 0.16, "RPBE": 0.14}, {"member": "ScSi(010)", "rev-vdW-DF2": 0.48, "r²SCAN+rVV10": 0.5, "optB88-vdW": 0.41, "RPBE": 0.47}, {"member": "TaSi₂(10-12)", "rev-vdW-DF2": 0.65, "r²SCAN+rVV10": 0.67, "optB88-vdW": 0.72, "RPBE": 0.79}, {"member": "TiN(100)", "rev-vdW-DF2": 1.25, "r²SCAN+rVV10": 1.14, "optB88-vdW": 1.13, "RPBE": 1.16}, {"member": "TiSi(210)", "rev-vdW-DF2": 0.63, "r²SCAN+rVV10": 0.68, "optB88-vdW": 0.66, "RPBE": 0.67}, {"member": "Ti₅Si₃(0001)", "note": "CH3CH* has no spin in r²SCAN+rVV10, which would make the slab a stronger magnet. Its energy includes rev-vdW-DF2's change with spin less the clean slab's, of -0.02 eV. CH3CH* had the program's warning on its electronic state: unconfirmed state. CH2CH* has no spin in r²SCAN+rVV10, which would make the slab a stronger magnet. Its energy includes rev-vdW-DF2's change with spin less the clean slab's, of 0.00 eV. CH2CH* had the program's warning on its electronic state: unconfirmed state. H* has no spin in r²SCAN+rVV10, which would make the slab a stronger magnet. Its energy includes rev-vdW-DF2's change with spin less the clean slab's, of -0.03 eV. H* had the program's warning on its electronic state: changed order, unconfirmed state. The top has no spin in r²SCAN+rVV10, which would make the slab a stronger magnet. Its energy includes rev-vdW-DF2's change with spin less the clean slab's, of -0.03 eV. The top had the program's warning on its electronic state: unconfirmed state.", "rev-vdW-DF2": 0.82, "r²SCAN+rVV10": 0.89, "optB88-vdW": 0.82, "RPBE": 0.83}, {"member": "W(110)", "rev-vdW-DF2": 0.18, "r²SCAN+rVV10": 0.18, "optB88-vdW": 0.21, "RPBE": 0.21}, {"member": "ZrSi₂(021)", "rev-vdW-DF2": 0.48, "r²SCAN+rVV10": 0.51, "optB88-vdW": 0.55, "RPBE": 0.66}, {"member": "hexagonal MoSi₂(10-11)", "rev-vdW-DF2": 0.87, "r²SCAN+rVV10": 0.87, "optB88-vdW": 0.91, "RPBE": 1.21}, {"member": "tetragonal MoSi₂(110)", "rev-vdW-DF2": 0.56, "r²SCAN+rVV10": 0.66, "optB88-vdW": 0.59, "RPBE": 0.66}, {"member": "tetragonal MoSi₂(112)", "rev-vdW-DF2": 1.15, "r²SCAN+rVV10": 1.19, "optB88-vdW": 1.16, "RPBE": 1.21}, {"member": "tetragonal WSi₂(112)", "note": "CH3CH* moves distant atoms of the slab by up to 0.41 Å, so its energy may include a change of the face itself.", "rev-vdW-DF2": 1.13, "r²SCAN+rVV10": 1.15, "optB88-vdW": 1.14, "RPBE": 1.19}, {"member": "β-Mo₂N(001)", "rev-vdW-DF2": 0.43, "r²SCAN+rVV10": 0.43, "optB88-vdW": 0.42, "RPBE": 0.46}, {"member": "γ-TiAl(110)", "rev-vdW-DF2": 1.04, "r²SCAN+rVV10": 1.16, "optB88-vdW": 1.08, "RPBE": 1.21}, {"member": "δ-Ni₂Si(100)", "rev-vdW-DF2": 0.31, "r²SCAN+rVV10": 0.21, "optB88-vdW": 0.43, "RPBE": 0.42}, {"member": "ε-TaN(10-11)", "rev-vdW-DF2": 0.58, "r²SCAN+rVV10": 0.56, "optB88-vdW": 0.56, "RPBE": 0.73}, {"member": "η₂-CuAl(001)", "rev-vdW-DF2": 1.16, "r²SCAN+rVV10": 1.19, "optB88-vdW": 1.15, "RPBE": 1.25}, {"member": "θ-CuAl₂(001)", "rev-vdW-DF2": 1.4, "r²SCAN+rVV10": 1.41, "optB88-vdW": 1.47, "RPBE": 1.56}, {"member": "θ-CuAl₂(101)", "rev-vdW-DF2": 1.07, "r²SCAN+rVV10": 1.06, "optB88-vdW": 1.12, "RPBE": 1.16}], "agreement": {"margin": 0.05, "all methods but RPBE": {"on_each_member's_sign": {"agree": 64, "disagree": 0}, "on_each_pair's_order": {"agree": 1644, "disagree": 46, "too_close_to_tell": 326}}, "all methods": {"on_each_member's_sign": {"agree": 63, "disagree": 0, "too_close_to_tell": 1}, "on_each_pair's_order": {"agree": 1597, "disagree": 86, "too_close_to_tell": 333}}, "r²SCAN+rVV10 against rev-vdW-DF2": {"on_each_member's_sign": {"agree": 64, "disagree": 0}, "on_each_pair's_order": {"agree": 1718, "disagree": 4, "too_close_to_tell": 294}, "mean_difference": -0.00453, "mean_absolute_difference_as_percent_of_the_mean_size": 6.3, "mean_absolute_difference_in_changes_between_members_as_percent_of_their_mean_size": 15.7}, "optB88-vdW against rev-vdW-DF2": {"on_each_member's_sign": {"agree": 64, "disagree": 0}, "on_each_pair's_order": {"agree": 1714, "disagree": 4, "too_close_to_tell": 298}, "mean_difference": 0.0427, "mean_absolute_difference_as_percent_of_the_mean_size": 8.0, "mean_absolute_difference_in_changes_between_members_as_percent_of_their_mean_size": 13.9}, "RPBE against rev-vdW-DF2": {"on_each_member's_sign": {"agree": 63, "disagree": 0, "too_close_to_tell": 1}, "on_each_pair's_order": {"agree": 1673, "disagree": 30, "too_close_to_tell": 313}, "mean_difference": 0.106, "mean_absolute_difference_as_percent_of_the_mean_size": 17.5, "mean_absolute_difference_in_changes_between_members_as_percent_of_their_mean_size": 22.4}}}]}